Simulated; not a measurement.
{"formula": "Ca0.5Tm0.5Ni2Ge2", "space_group": "I4/mmm", "property": "random alloy", "of": {"alloy": "Ca1-xTmxNi2Ge2", "x": 0.5}, "method": {"name": "r²SCAN on a special quasirandom cell of 80 atoms, at 0 K and without the entropy of mixing", "program": "Our DFT code, and icet 4.0 for the arrangement", "known_error": "We have no test on such alloys, and in our tests on eight alloys of two metals, the mixing energy missed the measured or fitted one by 17 meV per atom on average, and by 48 in Cu–Au."}, "notes": ["Holding 4f in the core leaves false steps in volume: in our tests on insulators it was about 2% too large with Pr or Nd and 1 to 2% too small with Dy to Tm, against about 0.5% too large with La, Y or Lu. So the end members' difference in size, and the mixing energy that comes from it, can be far off where that difference is small.", "Tm is calculated as trivalent, with its 4f electrons held in the core, so their moment and levels are left out. Its PAW file is pslibrary's, regenerated with an added f projector that was set by agreement with VASP.", "Holding 4f in the core leaves false steps in formation energy from one lanthanide to the next. Gd's and Lu's, with 4f in the valence, are 0.15 and 0.2 too weak on that scale. The steps are smaller in alloys. A frozen 4f shell overstates the lanthanides' contraction."], "values": {"mixing_energy_meV_per_atom": 4.4, "interaction_parameter_eV_per_shared_site": 0.088, "formation_energy_eV_per_atom": -0.624, "density_g_per_cm3": 7.66, "volume_Å3_per_atom": 15.91, "volume_above_vegards_law_percent": -0.1}, "structure": {"cell": {"a": 4.023, "c": 9.832}, "sites": [[{"Ca": 0.5, "Tm": 0.5}, "2a", 0, 0, 0], ["Ni", "4d", 0, 0.5, 0.25], ["Ge", "4e", 0, 0, 0.3705]], "relaxed_in": "r²SCAN", "starting_structure": "one between the relaxed CaNi2Ge2 and TmNi2Ge2, both begun in the structure of CaNi2Ge2, which is a calculated one from the Materials Project"}, "ground_state": {"method": "r²SCAN", "program": "our DFT code", "energy_above_hull_meV_per_atom": 4}, "notes_on_the_results": {"notes": ["The mixing energy takes the end members on the cell's own k-points, and would be 5.0 meV per atom with them on their usual meshes. In our tests on small cells of metals, the k-points left errors of up to 4 meV per atom in the mixing energy.", "Neither end member was found to have moments outside the 4f shells of Tm, which are held in the core, and the cell was calculated without spin.", "The structure is the supercell's average, in CaNi2Ge2's symmetry, and the atoms lie up to 0.06 Å from its sites. A learned potential took the relaxation's first steps, and DFT finished it.", "The formation energy is relative to fcc Ca, hcp Tm (taken without spin, though weak 5d moments would lower that metal by about 25 meV per atom in r²SCAN with 4f frozen), ferromagnetic fcc Ni and diamond Ge."]}, "run_times": {"this_property": ["Our DFT code, r²SCAN single point, 12 runs: from 5 s (5 atoms, 400 k-points, light settings) to 21 s (5 atoms, 400 k-points, spin-polarised, light settings) on 4 vCPUs, summing to 1.9 min.", "Our DFT code, r²SCAN relaxation, 3 runs (5 atoms, 5 steps): from 11 s to 47 s (both of those: 512 k-points, spin-polarised) on 4 vCPUs, summing to 70 s.", "Our DFT code, r²SCAN single point with band energies (5 atoms, 512 k-points, bands at 284 k-points): 12 s on 4 vCPUs (AMD EPYC 9R45).", "The learned potential PET-OMat, first guess at the structure, which DFT may not use (5 atoms): 9 s on 4 vCPUs (AMD EPYC).", "Our DFT code, r²SCAN single point, 15 runs: from 5 s (5 atoms, 392 k-points, light settings) to 59 s (5 atoms, 1,440 k-points) on 4 vCPUs (Intel Xeon), summing to 5.2 min.", "Our DFT code, r²SCAN single point (80 atoms, 90 k-points): 20 min on 16 vCPUs (Intel Xeon).", "Our DFT code, r²SCAN relaxation (5 atoms, 512 k-points, 6 steps): 16 s on 4 vCPUs (Intel Xeon).", "Our DFT code, r²SCAN relaxation (80 atoms, 48 k-points, 4 steps): 12 min on 16 vCPUs (Intel Xeon).", "Our DFT code, r²SCAN single point with band energies (5 atoms, 576 k-points, bands at 284 k-points): 21 s on 4 vCPUs (Intel Xeon).", "The learned potential PET-OMat, relaxations of the shaken end members, with the choice of their supercell (80 atoms): 23 s on 4 vCPUs (Intel Xeon).", "icet and the learned potential PET-OMat, search for a special quasirandom structure, and its relaxation to start DFT from (80 atoms): 22 s on 4 vCPUs (Intel Xeon).", "Together these used 9.1 vCPU-hours.", "Its runs, timed or not, include those on its pure end members."]}}